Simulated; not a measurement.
{"series": "H on the dangling bonds in a stack of SiO₂ on 4H-SiC(1-100)", "what_changes": "the site", "about": "These values are gathered from the members' own records, and the series may have further members that aren't given here. A pair of members is compared in the methods that have both. The methods disagree on it if two put it in opposite orders, each by more than any stated margin, and it's otherwise too close to tell if one is within that margin. Signs are counted likewise. A percentage is null where the mean size is within the margin. Agreement between methods doesn't show that they're right.", "quantities": [{"quantity": "the binding energy against the free atoms or radicals, in eV, with the Fermi level at mid-gap in 4H-SiC", "methods_and_checks": ["Plane-wave PAW DFT, with waves that fade out about a cutoff of 510 eV and end at 561, the one k-point (¼, ¼, ¼) and 0.01 eV of Gaussian smearing. The meta-GGA r²SCAN and the screened hybrid HSE06 each relaxed all the atoms, at a fixed lattice. The learned potential PET-MAD proposed the forms. Each defect is in its lowest held charge, and a group such as OH is whole unless a note says otherwise. A layer's band edges are calculated apart, in the same functional on a k-mesh, and lined up by the potential at its inner atoms. They are the bulk material's, and lack a thin layer's confinement, though a monolayer's are those of the lone sheet. A crystal's have r²SCAN's shift from spin–orbit coupling, which nothing else has, and a glass's lie in the tails of its bands. Against 10 measured activation energies of H₂'s reaction with dangling bonds and of the H's loss, with zero-point terms, HSE06 was 0.35 eV off on average (16% of their size). That missed our marks, but beat predicting no change between like cases. The others' mean misses were: HISS 0.36 eV (17%), r²SCAN 0.39 eV (18%). At the Si and Ge of a channel, its barriers counted from H₂ in the gas were on average 0.33 eV too low (21%), and its energies to free an H atom 0.48 eV too high (18%). Some of the measured barriers count from H₂ dissolved in the oxide, which could move that first error by 0.1 eV (6%) either way. Those are all in Si, SiGe, SiC or SiO₂, and no other material's, passivant's or step's energy was checked. r²SCAN's anharmonic X–H stretches were on average 2.6% from 12 measured ones, some of them on free surfaces. That failed our check, as it did no better between like cases than predicting no change. Against 10 measured levels of dangling bonds at Si and SiC under SiO₂, HSE06 was 0.58 eV off on average (28% of the gap). That failed our check, as it did no better between like cases than predicting no change. On Si its +1/0 levels were on average 0.31 eV too low (28%), and its 0/−1 levels 0.13 eV too high (12%). On SiC those of a C adatom over a second-layer C, which may not be the measured centre, were 2.01 eV too high (62%). On the hollow site, which was tried afterwards, its +1/0 level was 0.43 eV too low (13%), and its 0/−1 level 0.92 eV too high (28%). Against 46 measured levels of main-group defects in bulk crystals, placed in the middle of such stacks' channels, HSE06 gave a value for 43, and was 0.13 eV off on average (7% of the gap). That missed our marks, but beat predicting no change between like cases. Against 24 measured levels of transition metals placed likewise, HSE06 was 0.18 eV off on average (13% of the gap). That passed our check. Against 9 measured levels in insulators, which are less surely assigned, HSE06 gave a value for 7, and was 0.54 eV off on average (8% of the insulator's calculated gap), mostly too low. That missed our marks, but beat predicting no change between like cases. Against 36 measured valence offsets at insulators, HSE06 was 0.73 eV off on average (36% of their size), mostly too low. That missed our marks, but beat predicting no change between like cases. HSE06's isotropic hyperfine couplings were a median of 22% from 9 measured ones. That missed our marks, but beat predicting no change between like cases."], "members": [{"member": "a dangling bond on Si, backed by three C, at H162, 0.3 Å into the 4H-SiC from interface 1, 4H-SiC(1-100) under SiO₂", "note": "At mid-gap HSE06 has the charge +1 when bare, and 0 with the passivant.", "HSE06": 3.85, "HISS": 3.9, "r²SCAN": 3.89}, {"member": "a dangling bond on Si, backed by three C, at H164, 0.4 Å into the 4H-SiC from interface 2, 4H-SiC(1-100) under SiO₂", "note": "At mid-gap HSE06 has the charge +1 when bare, and 0 with the passivant. Bare: In r²SCAN charge 0 lies 2.05 eV lower, by its relaxation alone, once the defect has moved to a site nearby, which isn't counted here. With the passivant: In HSE06's charge +1 every held start rebonded, so that the defect left the site at which it was made, or spread into the glass. A level to a charge that stayed includes that rearrangement, which needn't be undone when the carrier returns.", "HSE06": 2.93, "HISS": 2.94, "r²SCAN": 3.15}], "agreement": {"margin": 0.05, "all methods": {"on_each_member's_sign": {"agree": 2, "disagree": 0}, "on_each_pair's_order": {"agree": 1, "disagree": 0}}, "HISS against HSE06": {"on_each_member's_sign": {"agree": 2, "disagree": 0}, "on_each_pair's_order": {"agree": 1, "disagree": 0}, "mean_difference": 0.03, "mean_absolute_difference_as_percent_of_the_mean_size": 0.9, "mean_absolute_difference_in_changes_between_members_as_percent_of_their_mean_size": 4.3}, "r²SCAN against HSE06": {"on_each_member's_sign": {"agree": 2, "disagree": 0}, "on_each_pair's_order": {"agree": 1, "disagree": 0}, "mean_difference": 0.13, "mean_absolute_difference_as_percent_of_the_mean_size": 3.8, "mean_absolute_difference_in_changes_between_members_as_percent_of_their_mean_size": 19.6}}}, {"quantity": "the energy that passivation takes up, in eV, with atoms exchanged with their elements and the Fermi level at mid-gap in 4H-SiC", "methods_and_checks": ["Plane-wave PAW DFT, with waves that fade out about a cutoff of 510 eV and end at 561, the one k-point (¼, ¼, ¼) and 0.01 eV of Gaussian smearing. The meta-GGA r²SCAN and the screened hybrid HSE06 each relaxed all the atoms, at a fixed lattice. The learned potential PET-MAD proposed the forms. Each defect is in its lowest held charge, and a group such as OH is whole unless a note says otherwise. A layer's band edges are calculated apart, in the same functional on a k-mesh, and lined up by the potential at its inner atoms. They are the bulk material's, and lack a thin layer's confinement, though a monolayer's are those of the lone sheet. A crystal's have r²SCAN's shift from spin–orbit coupling, which nothing else has, and a glass's lie in the tails of its bands. Against 10 measured activation energies of H₂'s reaction with dangling bonds and of the H's loss, with zero-point terms, HSE06 was 0.35 eV off on average (16% of their size). That missed our marks, but beat predicting no change between like cases. The others' mean misses were: HISS 0.36 eV (17%), r²SCAN 0.39 eV (18%). At the Si and Ge of a channel, its barriers counted from H₂ in the gas were on average 0.33 eV too low (21%), and its energies to free an H atom 0.48 eV too high (18%). Some of the measured barriers count from H₂ dissolved in the oxide, which could move that first error by 0.1 eV (6%) either way. Those are all in Si, SiGe, SiC or SiO₂, and no other material's, passivant's or step's energy was checked. r²SCAN's anharmonic X–H stretches were on average 2.6% from 12 measured ones, some of them on free surfaces. That failed our check, as it did no better between like cases than predicting no change. Against 10 measured levels of dangling bonds at Si and SiC under SiO₂, HSE06 was 0.58 eV off on average (28% of the gap). That failed our check, as it did no better between like cases than predicting no change. On Si its +1/0 levels were on average 0.31 eV too low (28%), and its 0/−1 levels 0.13 eV too high (12%). On SiC those of a C adatom over a second-layer C, which may not be the measured centre, were 2.01 eV too high (62%). On the hollow site, which was tried afterwards, its +1/0 level was 0.43 eV too low (13%), and its 0/−1 level 0.92 eV too high (28%). Against 46 measured levels of main-group defects in bulk crystals, placed in the middle of such stacks' channels, HSE06 gave a value for 43, and was 0.13 eV off on average (7% of the gap). That missed our marks, but beat predicting no change between like cases. Against 24 measured levels of transition metals placed likewise, HSE06 was 0.18 eV off on average (13% of the gap). That passed our check. Against 9 measured levels in insulators, which are less surely assigned, HSE06 gave a value for 7, and was 0.54 eV off on average (8% of the insulator's calculated gap), mostly too low. That missed our marks, but beat predicting no change between like cases. Against 36 measured valence offsets at insulators, HSE06 was 0.73 eV off on average (36% of their size), mostly too low. That missed our marks, but beat predicting no change between like cases. HSE06's isotropic hyperfine couplings were a median of 22% from 9 measured ones. That missed our marks, but beat predicting no change between like cases."], "members": [{"member": "a dangling bond on Si, backed by three C, at H162, 0.3 Å into the 4H-SiC from interface 1, 4H-SiC(1-100) under SiO₂", "note": "At mid-gap HSE06 has the charge +1 when bare, and 0 with the passivant.", "HSE06": -1.58, "HISS": -1.64, "r²SCAN": -1.56}, {"member": "a dangling bond on Si, backed by three C, at H164, 0.4 Å into the 4H-SiC from interface 2, 4H-SiC(1-100) under SiO₂", "note": "At mid-gap HSE06 has the charge +1 when bare, and 0 with the passivant. Bare: In r²SCAN charge 0 lies 2.05 eV lower, by its relaxation alone, once the defect has moved to a site nearby, which isn't counted here. With the passivant: In HSE06's charge +1 every held start rebonded, so that the defect left the site at which it was made, or spread into the glass. A level to a charge that stayed includes that rearrangement, which needn't be undone when the carrier returns.", "HSE06": -0.67, "HISS": -0.68, "r²SCAN": -0.82}], "agreement": {"margin": 0.05, "all methods": {"on_each_member's_sign": {"agree": 2, "disagree": 0}, "on_each_pair's_order": {"agree": 1, "disagree": 0}}, "HISS against HSE06": {"on_each_member's_sign": {"agree": 2, "disagree": 0}, "on_each_pair's_order": {"agree": 1, "disagree": 0}, "mean_difference": -0.035, "mean_absolute_difference_as_percent_of_the_mean_size": 3.1, "mean_absolute_difference_in_changes_between_members_as_percent_of_their_mean_size": 5.5}, "r²SCAN against HSE06": {"on_each_member's_sign": {"agree": 2, "disagree": 0}, "on_each_pair's_order": {"agree": 1, "disagree": 0}, "mean_difference": -0.065, "mean_absolute_difference_as_percent_of_the_mean_size": 7.6, "mean_absolute_difference_in_changes_between_members_as_percent_of_their_mean_size": 18.7}}}]}